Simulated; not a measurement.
{"formula": "KBi(NO3)Cl3", "space_group": "P2_1/c", "property": "spin–orbit splittings at the band edges", "method": {"name": "r²SCAN with spin–orbit coupling", "program": "dft", "known_error": "In our tests on 11 semiconductors with no atom heavier than tellurium, r²SCAN's split-off energies were typically 5% under the measured ones (in Carrier and Wei, arXiv:cond-mat/0403409), while its gaps are usually too narrow, and its spin splittings have had only one test against measurement (Sakano et al., arXiv:1205.3005)."}, "notes": ["The bands, and so the gap, were made self-consistent with spin–orbit coupling, with no atom moved.", "The crystal has an inversion, which with time reversal keeps every level twofold, so no band's spins are split.", "Coordinates of k are in the reciprocal axes of the conventional cell.", "The remaining notes are on the crystal's structure and ground state.", "With spin–orbit coupling a gap in r²SCAN is usually too narrow, so it needn't be nearer the real one than the gap without."], "caution": "The crystal's structure or ground state is in some doubt; see the notes after the results.", "values": {"r²SCAN_gap_without_the_coupling_eV": 3.9, "r²SCAN_gap_with_the_coupling_eV": 3.28, "valence_top_at": "near k = (0, 0.25, 0)", "conduction_bottom_at": "zone-boundary point k = (0.5, 0, 0)", "valence_spin_splitting_meV": 0, "valence_spin_splitting_coefficient_α_eV_Å": 0, "conduction_spin_splitting_meV": 0, "conduction_spin_splitting_coefficient_α_eV_Å": 0}, "structure": {"cell": {"a": 9.204, "b": 8.69, "c": 9.565, "beta": 103.48}, "sites": [["K", "4e", 0.1396, 0.1025, 0.2982], ["Bi", "4e", 0.3497, 0.5911, 0.2994], ["N", "4e", 0.1746, 0.6997, 0.5415], ["Cl", "4e", 0.1418, 0.0778, 0.641], ["Cl", "4e", 0.3646, 0.1411, 0.9782], ["Cl", "4e", 0.4596, 0.5469, 0.814], ["O", "4e", 0.1151, 0.6244, 0.4322], ["O", "4e", 0.1217, 0.7987, 0.1503], ["O", "4e", 0.2927, 0.7254, 0.0421]], "relaxed_in": "r²SCAN", "starting_structure": "a calculated one from the Materials Project"}, "ground_state": {"method": "r²SCAN", "program": "dft", "energy_above_hull_meV_per_atom": 0, "magnetic_order": "none"}, "notes_on_the_results": {"notes": ["Without the coupling, neither edge is a threefold level that lies clear of the other bands, so no split-off energy is given.", "The remaining notes are on the crystal's structure and ground state.", "The crystal's relaxation moved far from the starting structure.", "The ground state's band edges weren't searched for again with spin–orbit coupling, so its gap with that may be too wide.", "Without spin–orbit coupling, a wide gap in r²SCAN of an oxide of Bi is typically within about 10% of the measured edge of absorption."]}, "run_times": {"this_property": ["r²SCAN+SOC single point with band energies (36 atoms, 18 k-points, with a search for the band edges over many further k-points): 40 s on 16 vCPUs (AMD EPYC)."]}}